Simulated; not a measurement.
{"material": "amorphous SiO₂/largely crystalline HfO₂ with an oxide layer of 50% Ce and 50% Te", "family": "dipole layers between amorphous silica and largely crystalline hafnia", "design": {"dopant": "Ce", "codopant": "Te", "share": 50}, "added_cations_1e14_per_cm2": {"Ce": 3.63, "Te": 3.63}, "method": "Learned potentials made this structure. NEP89 quenched the two films, and PET-MAD relaxed them, and then, with every mass set to 25 u, melted the middle of the stack at 5000 K, held it at 3200 K for 4.5 ps, cooled it to 1400 K in 9 ps and then to 100 K, and relaxed it. r²SCAN at 500 eV (PAW, Γ point, dipole correction) then relaxed it for up to 12 steps, towards 0.12 eV/Å. Atoms tagged 0 stayed where the potentials put them, and those tagged 2 moved as one body. The undoped stacks' and crystalline oxides' values were calculated beforehand in the DFT code, with the same PAW files. A threshold shift is the vacuum step of a blank, which is the same stack with a layer of HfO₂, less this stack's.", "check_against_measurements": "This method missed its check: for six elements, differences between mean shifts were 0.32 V off, where 0.25 was allowed and predicting no change gives 0.44. That supports a large change's direction, and not its size. The other quantities are unchecked. No measured shift was compared for Ce. No measured shift was compared for Te.", "limits": "There is no silicon channel, gate metal or fixed charge, and the layer was put at the interface by hand. The potentials have no explicit long-range electrostatics. PET-MAD's energies favour large dipoles more than r²SCAN's do, so it probably exaggerates differences between layers. The slab's free faces can set its gap. The melt's height is fixed by an assumed volume for each oxide, which the added thickness mostly repeats.", "note": "This is one small glass. Its step scatters from glass to glass by 0.6 to 1.2 V, depending on the layer, so only the mean of many is a prediction. A state's shares are as the DFT code divides it among the atoms, and another division would give other shares.", "zero_of_the_shifts": "The blank only adds HfO₂ to HfO₂, which should shift nothing, yet its vacuum step lies 0.26 ± 0.05 V from that of the stack with no layer, for an unknown cause. So the zero of these shifts is unsure by about that much, and those from the blank were mostly more negative than the measured ones.", "threshold_shift_of_all_cells_V": {"mean": -0.607, "standard_error": 0.07, "cells": 121, "mean_from_the_stack_with_no_layer": -0.352}, "r2SCAN": {"vacuum_step_hafnia_less_silica_eV": -1.151, "slab_gap_eV": 1.206, "highest_filled_state_shares": {"Si": 0.0, "O": 0.94, "Hf": 0.05, "Ce": 0.01, "Te": 0.01}, "lowest_empty_state_shares": {"Si": 0.0, "O": 0.03, "Hf": 0.0, "Ce": 0.97, "Te": 0.0}, "threshold_shift_V": -0.633, "largest_force_left_eV_per_angstrom": 0.1, "dopants": {"Ce": {"effective_coordination_number": 4.17, "oxygen_bond_angstrom": 2.201, "share_of_its_oxygens_on_Si": 0.3, "share_of_its_oxygens_on_Hf": 0.6}, "Te": {"effective_coordination_number": 3.25, "oxygen_bond_angstrom": 1.926, "share_of_its_oxygens_on_Si": 0.31, "share_of_its_oxygens_on_Hf": 0.46}}, "Si_O_Si_bridges": 44, "oxygens_on_one_Si": 9, "O_O_bonds": 0}, "structure_from_the_learned_potentials": {"cell_angstrom": [10.5, 10.5, 30.0], "elements": "Si Si Si O O Si O Si O O O O O Si O Si O Si O O O Si O O Si O O O O O Si Si Si O Si Si O Si O O O O Si O Si O O O O O Si Si O O O Si Si O O O Si O O Si O O O O O O O O O O Hf O Hf Hf Hf O O Hf O O O O O O Hf Hf O Hf Hf O O Hf Hf O O Hf Hf Hf O O O Hf O Hf O Hf Hf O O O O O Hf O O Hf O O O O O O O O O O Hf O O O O O Hf O O Hf O O O Hf Ce O Te O O O O O O Te O O O O Ce Ce O O O Te O Ce Te O", "tags": "011111111000010101011101111100100011001111100111110000000001000010010111211122221121122112212122121221212111221211121122111121211211222121222221111111111111111111111111", "positions_angstrom": [[6.223, 4.49, 6.691], [6.125, 4.368, 9.786], [8.341, 2.529, 10.517], [3.176, 1.405, 12.798], [8.695, 7.307, 12.779], [1.218, 4.668, 11.289], [1.124, 4.706, 9.659], [7.95, 0.95, 15.761], [10.306, 1.181, 19.044], [4.187, 0.811, 6.041], [7.568, 8.087, 6.143], [6.368, 3.982, 8.219], [7.666, 4.291, 5.944], [3.68, 8.246, 12.228], [9.73, 7.758, 7.624], [7.376, 8.31, 12.755], [4.166, 2.169, 8.235], [7.453, 0.83, 12.61], [9.373, 4.705, 7.878], [8.638, 1.848, 11.962], [6.313, 7.988, 13.915], [4.534, 0.693, 12.111], [4.89, 8.663, 6.496], [1.252, 0.252, 11.076], [9.714, 7.062, 11.54], [6.814, 5.776, 10.04], [8.893, 7.102, 10.132], [7.02, 0.288, 10.955], [3.679, 10.112, 8.334], [10.27, 10.38, 7.351], [7.497, 0.222, 9.426], [9.988, 9.17, 8.365], [6.169, 7.696, 6.952], [6.127, 0.39, 8.516], [7.248, 7.301, 9.914], [4.242, 5.229, 11.936], [9.416, 6.224, 5.594], [9.2, 7.764, 6.089], [9.499, 3.584, 10.187], [1.083, 3.077, 11.789], [5.825, 1.361, 12.813], [0.23, 8.348, 11.481], [1.318, 9.15, 10.585], [8.571, 9.499, 9.042], [10.389, 3.931, 8.89], [6.793, 8.135, 11.223], [8.409, 1.553, 9.221], [6.895, 3.233, 10.641], [0.074, 5.707, 11.83], [1.087, 5.946, 17.323], [9.216, 4.729, 6.248], [3.746, 9.859, 6.714], [6.428, 7.874, 8.575], [5.076, 3.48, 6.086], [2.205, 9.547, 6.174], [0.645, 10.102, 6.018], [0.906, 2.618, 6.349], [0.977, 9.071, 8.985], [0.717, 1.18, 5.546], [4.667, 4.545, 10.494], [3.995, 2.358, 6.615], [5.842, 6.102, 6.653], [2.51, 2.918, 6.223], [4.596, 0.791, 8.997], [4.32, 1.0, 10.547], [0.59, 2.769, 7.969], [10.373, 3.712, 5.672], [2.749, 8.524, 10.913], [10.183, 8.895, 5.323], [4.455, 6.858, 11.957], [7.756, 1.493, 14.221], [2.61, 5.1, 11.952], [9.782, 4.601, 22.855], [8.39, 8.476, 20.913], [7.049, 5.615, 17.374], [0.156, 9.048, 16.653], [1.033, 0.466, 23.148], [6.282, 8.374, 24.245], [2.778, 3.128, 24.247], [6.282, 9.848, 22.856], [2.621, 7.154, 19.584], [9.691, 10.032, 20.311], [6.281, 1.876, 22.662], [1.259, 0.48, 21.054], [5.512, 8.499, 20.262], [4.53, 1.831, 24.62], [1.032, 1.836, 24.62], [4.171, 0.195, 20.952], [6.458, 10.188, 19.816], [9.782, 3.13, 24.247], [2.783, 9.851, 22.861], [9.668, 7.021, 20.54], [6.279, 3.127, 24.247], [6.721, 1.802, 16.489], [1.032, 7.084, 24.621], [9.785, 8.379, 24.249], [4.902, 1.218, 17.382], [2.782, 1.878, 22.662], [7.948, 9.813, 13.009], [4.531, 0.464, 23.147], [4.529, 5.713, 23.14], [8.546, 8.435, 17.375], [6.285, 7.125, 22.658], [6.287, 4.888, 19.18], [8.028, 1.832, 24.618], [1.515, 7.891, 17.968], [8.206, 9.879, 18.744], [2.568, 8.945, 20.702], [8.033, 7.082, 24.614], [1.031, 5.718, 23.144], [6.432, 6.799, 20.47], [1.028, 4.278, 24.674], [9.456, 1.338, 16.269], [5.927, 1.716, 19.299], [2.628, 8.19, 16.236], [4.53, 4.273, 24.668], [2.872, 1.692, 20.364], [0.847, 5.64, 20.978], [9.788, 1.881, 22.663], [2.782, 8.377, 24.247], [2.879, 8.209, 13.632], [5.381, 5.127, 16.316], [4.188, 2.848, 16.142], [1.585, 3.326, 20.21], [8.03, 4.274, 24.669], [8.142, 5.775, 21.111], [9.784, 9.851, 22.86], [8.074, 0.494, 21.038], [1.54, 0.018, 14.831], [6.281, 4.598, 22.855], [2.818, 5.094, 20.27], [4.991, 4.53, 13.192], [4.533, 7.08, 24.614], [2.78, 7.128, 22.66], [9.792, 7.13, 22.661], [0.663, 8.55, 21.029], [8.03, 5.713, 23.143], [8.039, 3.161, 20.806], [2.778, 4.601, 22.858], [8.031, 0.463, 23.147], [4.534, 9.521, 24.672], [8.03, 9.523, 24.673], [1.034, 9.527, 24.677], [6.08, 3.332, 20.425], [6.104, 3.592, 14.895], [10.143, 8.06, 18.819], [1.333, 8.656, 14.877], [4.584, 9.6, 12.361], [5.555, 9.941, 17.987], [9.013, 6.503, 16.617], [4.553, 0.134, 15.688], [7.759, 7.021, 18.874], [4.62, 5.823, 21.031], [10.084, 4.904, 16.703], [4.086, 3.305, 20.741], [1.491, 3.176, 16.785], [9.402, 4.475, 18.41], [3.375, 4.628, 18.397], [5.375, 8.806, 15.715], [0.832, 0.989, 17.215], [6.677, 7.535, 16.773], [7.722, 9.833, 15.98], [2.098, 9.594, 18.879], [3.05, 4.341, 16.577], [7.772, 4.34, 15.937], [9.961, 3.284, 20.469], [1.291, 1.384, 12.631], [3.13, 1.494, 18.383]]}, "structure_after_r2SCAN": {"cell_angstrom": [10.5, 10.5, 30.0], "elements": "Si Si Si O O Si O Si O O O O O Si O Si O Si O O O Si O O Si O O O O O Si Si Si O Si Si O Si O O O O Si O Si O O O O O Si Si O O O Si Si O O O Si O O Si O O O O O O O O O O Hf O Hf Hf Hf O O Hf O O O O O O Hf Hf O Hf Hf O O Hf Hf O O Hf Hf Hf O O O Hf O Hf O Hf Hf O O O O O Hf O O Hf O O O O O O O O O O Hf O O O O O Hf O O Hf O O O Hf Ce O Te O O O O O O Te O O O O Ce Ce O O O Te O Ce Te O", "tags": "011111111000010101011101111100100011001111100111110000000001000010010111211122221121122112212122121221212111221211121122111121211211222121222221111111111111111111111111", "positions_angstrom": [[6.223, 4.49, 6.691], [6.1, 4.331, 9.77], [8.337, 2.518, 10.502], [3.166, 1.289, 12.813], [8.676, 7.196, 12.727], [1.199, 4.588, 11.27], [1.119, 4.704, 9.643], [7.828, 0.633, 15.614], [10.101, 0.601, 18.733], [4.187, 0.811, 6.041], [7.568, 8.087, 6.143], [6.368, 3.982, 8.219], [7.666, 4.291, 5.944], [3.744, 8.128, 12.083], [9.73, 7.758, 7.624], [7.377, 8.218, 12.673], [4.166, 2.169, 8.235], [7.456, 0.716, 12.518], [9.373, 4.705, 7.878], [8.622, 1.789, 11.923], [6.246, 7.847, 13.734], [4.495, 0.609, 12.071], [4.89, 8.663, 6.496], [1.238, 0.151, 11.146], [9.701, 6.954, 11.495], [6.751, 5.748, 10.058], [8.889, 7.005, 10.081], [7.0, 0.244, 10.914], [3.679, 10.112, 8.334], [10.27, 10.38, 7.351], [7.498, 0.213, 9.396], [9.988, 9.17, 8.365], [6.169, 7.696, 6.952], [6.127, 0.39, 8.516], [7.248, 7.245, 9.875], [4.202, 5.146, 11.792], [9.416, 6.224, 5.594], [9.2, 7.764, 6.089], [9.507, 3.564, 10.188], [1.15, 2.995, 11.745], [5.804, 1.274, 12.758], [0.228, 8.232, 11.444], [1.306, 9.081, 10.582], [8.571, 9.499, 9.042], [10.389, 3.931, 8.89], [6.816, 8.122, 11.142], [8.393, 1.553, 9.2], [6.892, 3.224, 10.643], [0.034, 5.594, 11.835], [0.918, 5.478, 16.805], [9.216, 4.729, 6.248], [3.746, 9.859, 6.714], [6.428, 7.874, 8.575], [5.076, 3.48, 6.086], [2.205, 9.547, 6.174], [0.645, 10.102, 6.018], [0.906, 2.618, 6.349], [0.977, 9.071, 8.985], [0.717, 1.18, 5.546], [4.595, 4.448, 10.357], [3.995, 2.358, 6.615], [5.842, 6.102, 6.653], [2.51, 2.918, 6.223], [4.596, 0.791, 8.997], [4.29, 1.016, 10.534], [0.59, 2.769, 7.969], [10.373, 3.712, 5.672], [2.735, 8.426, 10.84], [10.183, 8.895, 5.323], [4.514, 6.754, 11.75], [7.712, 1.311, 14.124], [2.577, 5.106, 11.897], [9.566, 3.96, 22.429], [8.169, 7.81, 20.557], [6.868, 5.205, 16.996], [0.026, 8.599, 16.235], [0.817, -0.175, 22.722], [6.066, 7.734, 23.819], [2.562, 2.487, 23.821], [6.066, 9.207, 22.429], [2.382, 6.556, 19.187], [9.429, 9.396, 19.933], [6.066, 1.235, 22.236], [1.086, -0.182, 20.656], [5.305, 7.928, 19.789], [4.314, 1.19, 24.194], [0.816, 1.195, 24.194], [4.01, -0.393, 20.536], [6.135, 9.718, 19.477], [9.566, 2.489, 23.821], [2.567, 9.21, 22.435], [9.446, 6.39, 20.084], [6.063, 2.486, 23.82], [6.58, 1.441, 16.327], [0.816, 6.443, 24.194], [9.569, 7.738, 23.823], [4.726, 0.842, 17.052], [2.566, 1.238, 22.236], [7.974, 9.704, 12.905], [4.316, -0.177, 22.72], [4.314, 5.072, 22.714], [8.353, 8.012, 16.974], [6.069, 6.484, 22.232], [6.093, 4.396, 18.744], [7.812, 1.191, 24.192], [1.303, 7.374, 17.603], [7.912, 9.315, 18.419], [2.32, 8.333, 20.337], [7.817, 6.44, 24.188], [0.815, 5.077, 22.718], [6.264, 6.275, 20.062], [0.812, 3.637, 24.247], [9.334, 1.012, 16.117], [5.644, 1.269, 18.972], [2.484, 7.841, 15.965], [4.314, 3.632, 24.242], [2.646, 1.089, 19.986], [0.614, 5.012, 20.551], [9.572, 1.24, 22.237], [2.567, 7.736, 23.821], [3.015, 8.001, 13.523], [5.23, 4.725, 15.944], [4.043, 2.442, 15.791], [1.347, 2.701, 19.79], [7.814, 3.633, 24.243], [7.94, 5.115, 20.682], [9.568, 9.21, 22.434], [7.817, -0.135, 20.647], [1.395, -0.332, 14.501], [6.065, 3.957, 22.429], [2.579, 4.49, 19.861], [4.923, 4.369, 13.005], [4.317, 6.438, 24.188], [2.565, 6.487, 22.234], [9.576, 6.489, 22.235], [0.429, 7.9, 20.62], [7.815, 5.072, 22.716], [7.771, 2.512, 20.33], [2.563, 3.96, 22.432], [7.816, -0.178, 22.721], [4.318, 8.88, 24.246], [7.814, 8.882, 24.246], [0.818, 8.886, 24.251], [5.824, 2.928, 20.077], [5.963, 3.177, 14.569], [9.926, 7.619, 18.421], [1.261, 8.301, 14.552], [4.592, 9.513, 12.212], [5.268, 9.518, 17.626], [8.848, 6.066, 16.212], [4.453, -0.181, 15.309], [7.646, 6.467, 18.505], [4.457, 5.162, 20.601], [9.859, 4.446, 16.259], [3.821, 2.715, 20.336], [1.348, 2.662, 16.24], [9.351, 4.032, 18.029], [3.115, 4.071, 17.982], [5.074, 8.419, 15.469], [0.721, 0.524, 16.938], [6.503, 7.154, 16.462], [7.603, 9.521, 15.724], [1.929, 9.04, 18.525], [2.833, 3.88, 16.152], [7.662, 3.898, 15.647], [9.693, 2.726, 20.031], [1.281, 1.308, 12.662], [2.861, 0.976, 17.969]]}, "run_times": ["melt and quench of 2 cells with the learned potential PET-MAD, 64 runs (168 atoms): 3,313 to 7,117 s each on 4 vCPUs (AMD EPYC).", "r²SCAN relaxation, 127 runs (168 atoms): 425 to 18,325 s each on 16 vCPUs (AMD EPYC, Intel Xeon).", "HSE06 single point, 4 runs (168 atoms): 764 to 3,109 s each on 16 vCPUs (AMD EPYC, Intel Xeon)."]}